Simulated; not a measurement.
{"formula": "Ge2O3(SO4)", "space_group": "Pmn2_1", "property": "Pockels effect", "method": {"name": "r²SCAN perturbation theory for χ⁽²⁾, the Raman tensors and the Born charges, and r²SCAN+rVV10 finite displacements for the vibrations at Γ, in a clamped cell at 0 K and at low optical frequency", "program": "The DFT code, with our own scripts for combining those by Veithen, Gonze and Ghosez's formula", "known_error": "In our tests on ten bulk crystals with gaps over 1.5 eV in r²SCAN, a main entry was typically 16% from the measured one and 0.6 to 1.3 times it, but three or four times off against films of AlN and GaN, and other entries were rougher."}, "notes": ["r is in Voigt's notation, with x, y and z along a, b and c. Symmetry gives the entries that aren't listed, and all change sign in the inverted crystal.", "Each largest value is over all polarisations of the light and directions of the field. The field's sense, which isn't given, is the one that makes r positive, and its parts' signs follow that.", "A field E changes the refractive index n by −n³rE/2.", "The remaining notes are on the crystal's structure and ground state.", "The gap in r²SCAN+rVV10 is typically 20 to 30% too narrow, by our tests."], "caution": "The crystal's structure or ground state is in some doubt; see the notes after the results.", "values": {"largest_r_pm_per_V": 2.87, "largest_n3r_pm_per_V": 12.1, "largest_n3r_over_the_permittivity_along_the_field_pm_per_V": 1.98, "of_the_largest_r": {"light_polarised": "along c", "field": "along c", "electrons_part_pm_per_V": 0.41, "ions_part_pm_per_V": 2.46, "clamped_permittivity_along_the_field": 6.14, "vibrations_that_give_most": [{"frequency_cm-1": 141, "part_pm_per_V": 1.27, "kinetic_energy": "53% on O, 33% on Ge and 13% on S"}, {"frequency_cm-1": 159, "part_pm_per_V": 0.92, "kinetic_energy": "86% on O and 11% on Ge"}, {"frequency_cm-1": 459, "part_pm_per_V": -0.46, "kinetic_energy": "65% on O and 31% on Ge"}]}, "r_pm_per_V": {"r33": 2.87, "r23": -2.15, "r51": 0.99, "r42": -0.81, "r13": 0.73}, "electrons_parts_pm_per_V": {"r33": 0.41, "r23": -0.73, "r51": 0.34, "r42": -0.68, "r13": 0.33}, "ions_parts_pm_per_V": {"r33": 2.46, "r23": -1.43, "r51": 0.65, "r42": -0.13, "r13": 0.4}, "refractive_indices_for_light_polarised": {"along a": 1.635, "along b": 1.561, "along c": 1.617}}, "structure": {"cell": {"a": 9.818, "b": 5.628, "c": 5.082}, "sites": [["Ge", "4b", 0.1564, 0.0608, 0], ["S", "2a", 0, 0.3915, 0.3102], ["O", "2a", 0, 0.193, 0.4874], ["O", "2a", 0, 0.6265, 0.4088], ["O", "2a", 0, 0.9258, 0.9419], ["O", "4b", 0.1246, 0.36, 0.1179], ["O", "4b", 0.2436, 0.8901, 0.2272]], "relaxed_in": "r²SCAN+rVV10", "starting_structure": "a calculated one from the Open Quantum Materials Database"}, "ground_state": {"method": "r²SCAN+rVV10", "program": "dft", "energy_above_hull_meV_per_atom": 106, "magnetic_order": "none"}, "notes_on_the_results": {"notes": ["The electrons' response keeps r²SCAN's own gap, which is about 4.2 eV on its k-mesh, though a mesh can miss the band edges. The cell is clamped, as above its acoustic resonances, so the part that a piezoelectric strain adds is left out.", "The product n³r is largest for about the same light and field as r.", "The ratio of n³r to the clamped permittivity along the field is largest for about the same light and field as r.", "The remaining notes are on the crystal's structure and ground state.", "The crystal's relaxation moved far from the starting structure."]}, "run_times": {"this_property": ["r²SCAN DFPT Raman tensors and χ⁽²⁾ with their ground state (20 atoms, 18 k-points, 75-point k-mesh for the density and further k-points of its own for the field's response): 75 s on 16 vCPUs (AMD EPYC).", "r²SCAN+rVV10 finite-difference Γ-point phonons with their ground state (20 atoms, 36 k-points): 98 s on 16 vCPUs (AMD EPYC).", "r²SCAN DFPT permittivity and Born charges with their ground state (20 atoms, 36 k-points, further k-points of its own for the field's response): 16 s on 16 vCPUs (AMD EPYC).", "Together these used 50 vCPU-minutes."]}}